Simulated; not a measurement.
{"formula": "Ga3AlO6", "space_group": "R-3", "property": "phonon spectrum", "method": {"name": "harmonic phonons by finite displacements in r²SCAN", "program": "The DFT code for the forces and phonopy 4.13 for the interpolation, with our own scripts for the force constants and sums", "known_error": "In our tests of r²SCAN on insulators without moments, the highest optical frequency at Γ, without any longitudinal shift, was typically 1.3% from the measured one (91 crystals) and the entropy at 298 K 1.2% (62), with nine in ten within about 6 and 4%, but one soft polar mode was 30% too low."}, "notes": ["The force constants are from frozen waves at 8 distinct wavevectors, on a superlattice that is at least 19 Å across.", "The LO–TO splitting is from Born charges and ε∞ found by perturbation theory with r²SCAN.", "The optical frequencies at Γ are without the shift of the longitudinal modes.", "The sums over the modes are given whether or not the crystal survives to each temperature, and leave out anharmonicity and thermal expansion.", "An instability between the calculated wavevectors could be missed, as could a weak one to a uniform strain.", "The Debye temperature is that of a Debye spectrum with the same mean frequency, and can lie far from the usual one, which rests on the sound waves.", "The dispersion's lines are in the reciprocal axes of the conventional cell, and run from Γ up to the wave that doubles the primitive cell. A point with * is interpolated, which is least sure for the lowest branches, and can make a real mode imaginary. At ζ = 0 the longitudinal modes have their shift for that direction.", "Wavevectors q are in the reciprocal axes of the conventional cell.", "The remaining notes are on the crystal's structure and ground state.", "The gap in r²SCAN is typically 20 to 30% too narrow, by our tests."], "structure": {"cell": {"a": 4.929, "c": 26.675}, "sites": [["Ga", "6c", 0, 0, 0.0737], ["Ga", "6c", 0, 0, 0.1784], ["Ga", "6c", 0, 0, 0.3213], ["Al", "6c", 0, 0, 0.4258], ["O", "18f", 0.001, 0.2994, 0.3759], ["O", "18f", 0.0109, 0.6955, 0.1246]], "relaxed_in": "r²SCAN", "starting_structure": "an ordered model of a disordered alloy, made by putting other elements into a structure from the Materials Project or the Crystallography Open Database and relaxing it with the learned potential PET-OMat"}, "values": {"has_imaginary_modes": false, "highest_frequency_cm-1": 759, "optical_frequencies_at_gamma_cm-1": [144, 144, 144, 144, 164, 180, 208, 237, 241, 241, 257, 257, 270, 292, 294, 294, 326, 326, 331, 331, 338, 354, 354, 366, 366, 400, 400, 414, 414, 438, 453, 453, 459, 459, 472, 487, 487, 488, 494, 507, 507, 550, 581, 582, 582, 604, 624, 637, 637, 646, 654, 654, 700, 700, 714, 719, 741], "highest_longitudinal_frequency_at_gamma_cm-1": 759, "frequencies_at_zone_boundary_cm-1": {"q = (0, 0, 3/2)": [72, 72, 79, 79, 142, 148, 167, 178, 192, 192, 211, 211, 236, 256, 281, 281, 281, 281, 319, 319, 337, 337, 353, 353, 367, 367, 369, 386, 396, 396, 413, 413, 455, 455, 457, 457, 471, 476, 492, 499, 499, 499, 506, 506, 588, 593, 593, 598, 604, 604, 626, 643, 681, 681, 690, 690, 715, 717, 740, 743], "q = (0, 1/2, 1)": [131, 138, 139, 151, 158, 164, 173, 182, 183, 199, 201, 220, 234, 244, 255, 271, 277, 284, 302, 311, 319, 327, 348, 353, 364, 372, 382, 391, 402, 406, 409, 430, 433, 438, 445, 445, 459, 475, 488, 490, 509, 513, 518, 549, 555, 561, 572, 593, 596, 610, 610, 633, 663, 700, 704, 709, 710, 720, 724, 738], "q = (1/2, 0, 1/2)": [136, 142, 146, 149, 157, 163, 168, 172, 188, 196, 204, 214, 252, 255, 258, 266, 272, 273, 303, 310, 326, 330, 339, 341, 359, 365, 378, 402, 405, 417, 419, 426, 429, 434, 446, 447, 454, 470, 494, 502, 508, 514, 540, 544, 544, 558, 566, 575, 596, 616, 621, 629, 681, 690, 694, 697, 716, 721, 726, 743]}, "dispersion_cm-1": {"(ζ, 0, 0)": {"ζ = 0": [0, 0, 0, 144, 144, 145, 145, 164, 180, 208, 237, 241, 242, 257, 257, 270, 292, 294, 294, 326, 331, 331, 338, 346, 354, 354, 366, 386, 400, 400, 414, 426, 438, 453, 453, 459, 463, 472, 487, 487, 488, 494, 507, 550, 578, 581, 582, 604, 624, 637, 637, 646, 654, 654, 700, 700, 714, 719, 741, 759], "ζ = 3/4": [101, 106, 111, 136, 159, 164, 171, 173, 185, 204, 212, 221, 241, 247, 256, 263, 280, 286, 306, 319, 326, 333, 338, 349, 357, 364, 383, 396, 403, 406, 410, 423, 430, 437, 449, 452, 456, 476, 485, 496, 516, 523, 538, 546, 551, 561, 586, 593, 602, 613, 622, 633, 674, 683, 685, 704, 711, 721, 734, 747], "ζ = 3/2": [131, 138, 139, 151, 158, 164, 173, 182, 183, 199, 201, 220, 234, 244, 255, 271, 277, 284, 302, 311, 319, 327, 348, 353, 364, 372, 382, 391, 402, 406, 409, 430, 433, 438, 445, 445, 459, 475, 488, 490, 509, 513, 518, 549, 555, 561, 572, 593, 596, 610, 610, 633, 663, 700, 704, 709, 710, 720, 724, 738]}, "(ζ, ζ, 0)": {"ζ = 0": [0, 0, 0, 144, 144, 145, 145, 164, 180, 208, 237, 241, 242, 257, 257, 270, 292, 294, 294, 326, 331, 331, 338, 346, 354, 354, 366, 386, 400, 400, 414, 426, 438, 453, 453, 459, 463, 472, 487, 487, 488, 494, 507, 550, 578, 581, 582, 604, 624, 637, 637, 646, 654, 654, 700, 700, 714, 719, 741, 759], "ζ = 1/3*": [130, 133, 147, 156, 158, 163, 172, 173, 195, 196, 198, 204, 232, 241, 248, 261, 289, 290, 309, 315, 320, 330, 333, 354, 360, 378, 389, 396, 403, 407, 413, 419, 427, 440, 443, 447, 472, 480, 482, 487, 499, 507, 510, 530, 560, 571, 574, 581, 596, 607, 615, 624, 687, 694, 697, 707, 716, 721, 727, 730], "ζ = 1/2": [131, 138, 139, 151, 158, 164, 173, 182, 183, 199, 201, 220, 234, 244, 255, 271, 277, 284, 302, 311, 319, 327, 348, 353, 364, 372, 382, 391, 402, 406, 409, 430, 433, 438, 445, 445, 459, 475, 488, 490, 509, 513, 518, 549, 555, 561, 572, 593, 596, 610, 610, 633, 663, 700, 704, 709, 710, 720, 724, 738]}, "(0, 0, ζ)": {"ζ = 0": [0, 0, 0, 144, 144, 145, 145, 164, 180, 214, 237, 241, 241, 257, 257, 271, 294, 294, 326, 326, 331, 331, 338, 354, 354, 366, 366, 400, 400, 401, 414, 414, 453, 453, 459, 459, 472, 483, 487, 487, 488, 494, 507, 507, 581, 582, 582, 603, 624, 637, 637, 646, 654, 654, 700, 700, 714, 718, 741, 742], "ζ = 3/4*": [38, 38, 77, 111, 111, 163, 173, 173, 179, 200, 226, 226, 233, 262, 268, 268, 291, 291, 320, 320, 337, 337, 352, 352, 353, 367, 367, 396, 398, 398, 414, 414, 451, 451, 461, 461, 471, 479, 490, 492, 492, 497, 507, 507, 584, 585, 585, 601, 620, 620, 625, 644, 669, 669, 696, 696, 714, 718, 741, 743], "ζ = 3/2": [72, 72, 79, 79, 142, 148, 167, 178, 192, 192, 211, 211, 236, 256, 281, 281, 281, 281, 319, 319, 337, 337, 353, 353, 367, 367, 369, 386, 396, 396, 413, 413, 455, 455, 457, 457, 471, 476, 492, 499, 499, 499, 506, 506, 588, 593, 593, 598, 604, 604, 626, 643, 681, 681, 690, 690, 715, 717, 740, 743]}}, "density_of_states": {"bin_width_cm-1": 40, "percent_of_modes": [0, 0, 2, 6, 8, 6, 6, 6, 8, 6, 9, 7, 7, 5, 5, 6, 2, 8, 4]}, "mean_frequency_cm-1": 414, "mean_frequency_by_element_cm-1": {"Ga": 241, "Al": 411, "O": 501}, "debye_temperature_of_the_mean_frequency_K": 794, "widest_gap_cm-1": 0, "zero_point_energy_meV_per_atom": 77.0, "vibrational_free_energy_meV_per_atom": {"50 K": 77, "100 K": 76, "200 K": 71, "298 K": 59, "600 K": -12, "1000 K": -160}, "vibrational_entropy_J_per_K_mol_atoms": {"50 K": 0.4, "100 K": 2.4, "200 K": 8.6, "298 K": 14.8, "600 K": 29.2, "1000 K": 41.3}, "isochoric_heat_capacity_J_per_K_mol_atoms": {"50 K": 1.3, "100 K": 5.2, "200 K": 13.1, "298 K": 17.8, "600 K": 22.7, "1000 K": 24.1}, "isochoric_specific_heat_at_298_K_J_per_g_K": 0.535, "mean_on_site_force_constant_N_per_m": {"Ga": 295, "Al": 299, "O": 258}, "rms_displacement_along_one_axis_at_298_K_Å": {"Ga": 0.058, "Al": 0.059, "O": 0.063}, "rms_displacement_along_one_axis_at_0_K_Å": {"Ga": 0.035, "Al": 0.042, "O": 0.049}, "rms_displacement_by_axis_at_298_K_Å": {"Ga": {"c": 0.06, "perpendicular to c": 0.057}, "Al": {"c": 0.061, "perpendicular to c": 0.058}, "O": {"c": 0.066, "perpendicular to c": 0.061}}}, "ground_state": {"method": "r²SCAN", "program": "dft", "energy_above_hull_meV_per_atom": 21, "magnetic_order": "none"}, "notes_on_the_results": {"notes": ["The zone's boundary is listed only where a wave doubles the cell. The softest mode there has 70% of its kinetic energy on Ga and 25% on O, and moves the atoms mostly perpendicular to c. Ga moves furthest.", "The spectrum has no gap wider than 6 cm⁻¹."]}, "run_times": {"this_property": ["r²SCAN single point (20 atoms, 128 k-points): 13 s on 4 vCPUs (AMD EPYC).", "r²SCAN single point, 210 runs: from 12 s (20 atoms, 128 k-points) to 3.4 min (80 atoms, 32 k-points) on 16 vCPUs, summing to 3.1 h.", "r²SCAN DFPT permittivity and Born charges with their ground state (20 atoms, 50 k-points, further k-points of its own for the field's response): 14 s on 16 vCPUs (AMD EPYC).", "phonopy, phonon spectrum and thermal properties from given force constants (20 atoms): 45 s on 4 vCPUs (Intel Xeon).", "phonopy, phonon density of states from given force constants (20 atoms): 20 s on 4 vCPUs (Intel Xeon).", "phonopy, phonon dispersion from given force constants (20 atoms): 2 s on 4 vCPUs (Intel Xeon).", "Together these used 50 vCPU-hours."]}}